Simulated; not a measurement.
{"film": "amorphous In–Ga–Zn oxide (In:Ga:Zn = 3:1:2)", "defect": "one added H", "method": "Plane-wave PAW DFT in VASP 6.6.1, with the potentials In_d, Ga_d_GW, Zn, O and H, at 450 eV, in a periodic amorphous cell of about 72 metal atoms, made self-consistent at the one k-point (¼, ¼, ¼). Each run begins with a rough one in PBEsol, which in a charged cell gives a BRMIX warning, as it starts from neutral atoms. Every run is a single point at a structure that r²SCAN relaxed in our DFT code, in a cell that a learned potential had quenched. A defect's structure is a minimum from a search about one site. It needn't be the lowest there, nor its charge the stable one. The cell has one defect for about 100 O, and a uniform background cancels any charge. Its O are matched to the perfect film's by the least movement, which also names any vacant site, and a distance from the defect is from the nearest of that site and its H. r²SCAN and LAK are meta-GGAs, and HSE06 is a screened hybrid. A shift is a core electron's binding energy, as XPS sees it, less its element's mean in the perfect cell. An initial-state shift has no hole, and is that of the depth of r²SCAN's 1s level, for the metals too. A shift with the hole comes from the cost in total energy of taking an electron from one atom's O 1s, In 3d, Ga 2p or Zn 2p shell and out of the cell, while the valence electrons relax, without spin, and the atoms and the other core electrons are held. That cost less the 1s level's depth is set against its mean over eight O, or two atoms of that metal, drawn at random from the perfect cell, and the difference is added to the initial-state shift. A defect's cell is aligned with the perfect one on the levels of the half of the atoms that lie furthest from the defect. The atoms described are any hydroxyl's O, the nearest metal to any H on metal and, where electrons are trapped, the nearby metal or pair of metals whose spheres gain most s electrons in r²SCAN. Beside an H, those must also match the metals that hold the electrons in our DFT code. If that leaves no O or no metal, the most changed one is added, which is that within 4 Å whose 1s level the defect moves most, up or down. In, Ga and Zn count as bonded to O within 2.65, 2.35 and 2.5 Å, and to H within 2.45, 2.2 and 2.25, and H to O within 1.3.", "film's_making": "The film is modelled by 7 cubic, periodic and stoichiometric cells of 168 atoms, with no surface and no hydrogen of their own. A learned potential cooled each from a melt, at 10 K/ps from 1,900 to 700 K, at no pressure. 1 more of this film's cells was dropped for beginning to crystallise. r²SCAN relaxed the cells to zero pressure, though a cube keeps a shear stress of about 1 GPa, and aged them: it put a vacancy (neutral, and +2) or a proton at each O, or a hydride beside each metal atom, relaxed, undid that and relaxed again, and kept any form that was over 0.04 eV lower with no O–O or metal–metal bond. A wider search can still find lower ones. A sputtered or ALD film isn't made so, and its structure may differ.", "known_errors": "An initial-state shift can have the wrong sign beside a defect: in our first 450 or so defects, r²SCAN's hole added 0.4 to 1.0 eV at a hydroxyl, and took 0.3 to 1.0 eV from a metal with trapped electrons, 0.2 ± 0.1 from a hydride's metal and 0.1 ± 0.2 from an O beside a vacancy. Beside a charged defect that was alone, with no free carriers, the shifts would be roughly 0.2 eV higher for each positive charge and lower for each negative one, which can be 100% of them, and that isn't added. The few drawn atoms leave the zero of the shifts with a hole unsure by about 0.04 eV, or 8% of a shift of 0.5 eV. In five defects' cells, a cutoff of 600 eV or four k-points moved r²SCAN's shifts by at most 0.01 eV, or 2% of their mean size. Between gases, such shifts were within about 5% of those of PySCF with all electrons, though each metal had only two or three gases. No larger cell was tried, and no second code has repeated a film.", "lab_check": "Against hydroxyls' measured O 1s shifts in eight crystalline hydroxides and oxyhydroxides, r²SCAN's were 14% (0.16 eV) off on average, mostly too small, which passes our bar of 25%. LAK's and HSE06's were 12% off. In amorphous InGaZnO₄, ZnGa₂O₄ and ZnAl₂O₄, seven separations of O 1s from a metal's line, less the same in that metal's own oxide, were 92% (0.23 eV) off in r²SCAN, which misses that bar, though the sources themselves scatter by 0.1 to 0.3 eV. The shifts of metal–metal bonds in GaSe and InSe had the right sign and were 33% too small, but are too few for a test. No shift at a vacancy or a hydride was checked.", "series": "XPS shifts: added H atoms in amorphous In–Ga–Zn oxide (In:Ga:Zn = 3:1:2)", "cell": {"name": "cell 1, site 99", "atoms_with_no_defect": "In36 Ga12 Zn24 O96", "side_Å": 12.97, "film's_density_g/cm³": 6.19}, "charge": "+1", "hydrogen_is": "a hydroxyl", "atoms_within_4_Å_of_the_defect_or_described_below,_by_their_numbers_in_this_cell,_xyz_in_Å": "H 168: 0.00 0.00 0.00; O 111: 0.00 0.46 -0.85; O 80: 0.77 1.32 1.69; O 98: -0.47 -1.31 1.91; Zn 55: 0.54 2.35 -0.53; Ga 47: -0.74 0.46 2.35; In 6: -1.39 -0.81 -2.01; O 89: -2.29 0.60 1.32; O 82: 2.04 -1.80 0.35; O 92: -1.71 -2.12 -0.37; In 29: 0.28 -2.80 -0.08; O 99: 0.52 -1.73 -2.21; In 31: 2.57 -0.09 1.35; In 9: 2.00 -0.14 -2.12; Ga 39: -2.57 1.68 -0.15; O 81: -2.91 0.59 -1.56; O 85: -1.40 3.03 -0.71; O 165: 1.86 2.12 -1.95; O 73: 3.41 0.53 -0.44; In 17: -2.62 -1.75 1.59", "atoms": [{"line": "O 1s of atom 111", "is": "a hydroxyl's O", "neighbours_(and_how_many_O_each_metal_has)": "Zn at 1.99 Å (5 O), In at 2.21 Å (6 O), In at 2.45 Å (6 O); H at 0.967 Å", "from_the_defect_Å": 0.97, "in_the_perfect_film": "Zn at 1.92 Å (5 O), In at 2.07 Å (5 O), In at 2.10 Å (6 O)", "moved_from_there_Å": 0.47, "initial-state_shift_in_r²SCAN_eV": 0.8, "of_which_the_change_from_the_perfect_film_eV": 1.54, "shift_with_the_hole_eV": {"r²SCAN": 1.63, "LAK": 1.79, "HSE06": 1.62}}, {"line": "Zn 2p of atom 55", "is": "the most changed metal within 4 Å", "neighbours": "O at 1.95, 1.99, 2.00, 2.07 and 2.46 Å; nearest metal Ga at 2.94 Å", "from_the_defect_Å": 2.47, "in_the_perfect_film": "O at 1.92, 2.00, 2.10, 2.14 and 2.21 Å; nearest metal Ga at 2.97 Å", "moved_from_there_Å": 0.11, "initial-state_shift_in_r²SCAN_eV": 0.26, "of_which_the_change_from_the_perfect_film_eV": 0.71, "shift_with_the_hole_eV": {"r²SCAN": 0.36, "LAK": 0.39, "HSE06": 0.39}}], "other_atoms_within_4_Å": {"columns": "the atom (and its neighbours), its distance from the defect in Å, its initial-state shift in r²SCAN, and the change in that from the perfect film, in eV", "rows": ["O 80 (In2GaZn) 2.27 0.50 0.37", "O 98 (In2GaZn, was InGaZn) 2.36 0.01 0.17", "Ga 47 (4 O) 2.51 0.11 0.08", "In 6 (6 O, was 5 O) 2.58 -0.02 0.20", "O 89 (InGa2) 2.71 0.15 -0.32", "O 82 (In2Zn, was In3Zn) 2.74 -0.03 0.28", "O 92 (In3Zn) 2.75 -0.02 -0.12", "In 29 (6 O, was 5 O) 2.81 -0.09 0.10", "O 99 (In3Zn) 2.85 -0.16 0.23", "In 31 (5 O) 2.90 0.21 0.26", "In 9 (6 O) 2.92 0.27 0.43", "Ga 39 (4 O) 3.08 0.17 -0.14", "O 81 (In2Ga) 3.35 0.23 -0.11", "O 85 (InGa2Zn) 3.41 0.54 0.13", "O 165 (In2Zn2, was InZn3) 3.42 -0.15 0.59", "O 73 (In3) 3.48 -0.35 0.13", "In 17 (6 O, was 5 O) 3.53 0.45 -0.33"]}, "initial-state_shifts_in_r²SCAN_of_the_cell's_95_O_other_than_a_hydroxyl's": {"mean_change_from_the_perfect_film_of_the_10_within_4_Å_eV": 0.14, "greatest_eV": {"here": 0.79, "at_the_same_sites_in_the_perfect_film": 0.81}, "number_over_+0.8_eV": {"here": 0, "at_the_same_sites_in_the_perfect_film": 1}}, "rough_addition_to_the_shifts_beside_the_defect_if_it_were_alone,_with_no_background_or_free_carriers,_as_a_point_charge_in_the_film's_calculated_static_permittivity_eV": 0.19, "mean_seconds_for_one_hole_on_16_vCPUs,_with_the_last_two_starting_from_r²SCAN's_orbitals": {"the start in PBEsol": 272, "r²SCAN": 424, "LAK": 555, "HSE06": 2856}, "run_times": ["r²SCAN ground state, with core levels and field gradients, in VASP, 2 runs (168 to 169 atoms): 529 to 678 s each on 16 vCPUs (AMD EPYC).", "single points with a core hole in r²SCAN, then LAK, then HSE06, in VASP, 2 runs (169 atoms): 3,537 to 4,681 s each on 16 vCPUs (AMD EPYC).", "LAK ground state, with core levels and field gradients, in VASP (169 atoms): 1,075 s on 16 vCPUs (AMD EPYC).", "HSE06 ground state, with core levels and field gradients, in VASP (169 atoms): 3,326 s on 16 vCPUs (AMD EPYC)."]}